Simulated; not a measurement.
{"formula": "CdO", "space_group": "R3m", "property": "Seebeck coefficient against doping and temperature", "of": {"carriers": "holes"}, "method": {"name": "Boltzmann equation at a constant relaxation time, on r²SCAN's bands with spin–orbit coupling", "program": "The DFT code and BoltzTraP2 26.3.1", "known_error": "In our tests on six undoped semimetals at 300 K, it had the wrong sign in four, and missed the measured coefficients by 9 to 177 μV/K. In later tests with the DFT code on ScAs and WSi₂, whose bands overlap by over 1 eV, it had the right signs, and missed their small coefficients by up to 7 μV/K. In our tests on 18 doped crystals with gaps under 1 eV in r²SCAN, it missed 76 measured coefficients by 24 μV/K in the median, and nine in ten by under 100. Our checks add no k-points between the lines that a note describes, so a value can occasionally be off by several times what they show, above all where many bands cross near an edge, as in a supercell."}, "notes": ["The undoped values hang on the gap, and the coefficient above all on the assumption that electrons and holes have the same relaxation time.", "Each mass is that of one parabolic band with as many holes and the same conductivity or Seebeck coefficient. Those are of the holes alone, and count the undoped crystal's own among them.", "The values without an axis are for grains of all orientations side by side.", "While one sign of carrier conducts, the coefficient depends on how the relaxation time changes with energy, and not on its length. The second set of values has scattering in proportion to the density of states, which in doped crystals missed measurements by more, nearly always falling short, and sometimes had the wrong sign.", "Doping only moves the Fermi level in the static crystal's bands, which is crude at 10²¹ per cm³. Phonon drag and polarons are left out, and whether the crystal can be so doped or so heated isn't calculated.", "The remaining notes are on the crystal's structure and ground state.", "The gap of an oxide of Zn, Cd, In or tetravalent Sn in r²SCAN is often half the real one."], "caution": "Some of these results are doubtful; see the notes after them.", "values": {"net_doping_per_cm3": [1e+18, 1e+19, 1e+20, 1e+21], "seebeck_coefficient_microvolt_per_K": {"300 K": [-115, 342, 236, 95], "600 K": [-108, -46, 285, 165], "900 K": [-95, -79, 160, 211]}, "seebeck_coefficient_with_scattering_by_density_of_states_microvolt_per_K": {"300 K": [null, null, null, 50], "600 K": [null, null, -207, null], "900 K": [-47, null, null, -174]}, "seebeck_coefficient_by_axis_microvolt_per_K": {"a": {"300 K": [-106, 343, 233, 95], "600 K": [-102, -36, 287, 165], "900 K": [-89, -71, 173, 212]}, "c": {"300 K": [null, null, 246, 94], "600 K": [null, null, 278, 165], "900 K": [-110, -99, 125, 208]}}, "conductivity_over_relaxation_time_1e18_per_ohm_m_s": {"300 K": [null, 0.16, 1.4, 12], "600 K": [1.1, 0.78, 1.4, 12], "900 K": [2.6, 2.3, 2.0, 11]}, "conductivity_over_relaxation_time_by_axis_1e18_per_ohm_m_s": {"a": {"300 K": [0.13, 0.18, 1.6, 14], "600 K": [1.2, 0.84, 1.6, 13], "900 K": [2.8, 2.4, 2.2, 13]}, "c": {"300 K": [null, 0.11, 0.94, 9.1], "600 K": [0.96, null, 1.0, 8.7], "900 K": [2.4, 2.1, 1.6, 8.3]}}, "undoped_seebeck_coefficient_microvolt_per_K": {"300 K": -160, "600 K": -110, "900 K": -97}, "undoped_seebeck_coefficient_with_scattering_by_density_of_states_microvolt_per_K": {"300 K": null, "600 K": null, "900 K": -46}, "undoped_seebeck_coefficient_by_axis_microvolt_per_K": {"a": {"300 K": -156, "600 K": -105, "900 K": -91}, "c": {"300 K": null, "600 K": null, "900 K": -111}}, "undoped_conductivity_over_relaxation_time_1e18_per_ohm_m_s": {"300 K": null, "600 K": 1.2, "900 K": 2.7}, "undoped_conductivity_over_relaxation_time_by_axis_1e18_per_ohm_m_s": {"a": {"300 K": 0.22, "600 K": 1.2, "900 K": 2.8}, "c": {"300 K": null, "600 K": 1.0, "900 K": 2.4}}, "undoped_carriers_of_each_sign_per_cm3": {"300 K": 4.8e+17, "600 K": 4.7e+18, "900 K": 1.5e+19}, "fermi_level_below_the_valence_band_top_eV": {"300 K": [-0.1, -0.05, 0.02, 0.13], "600 K": [-0.2, -0.16, -0.05, 0.11], "900 K": [-0.28, -0.26, -0.13, 0.07]}, "conductivity_mass_in_electron_masses": {"300 K": [null, 2.0, 2.1, 2.3], "600 K": [2.2, 2.2, 2.3, 2.4], "900 K": [2.4, 2.4, 2.4, 2.5]}, "seebeck_mass_in_electron_masses": {"300 K": [2.6, 2.6, 2.8, 3.4], "600 K": [3.2, 3.2, 3.3, 3.5], "900 K": [3.5, 3.5, 3.5, 3.6]}, "highest_power_factor_over_relaxation_time_1e10_W_per_m_K2_s": {"300 K": null, "600 K": 32, "900 K": 51}, "doping_at_that_power_factor_per_cm3": {"300 K": null, "600 K": 1e+21, "900 K": 1e+21}, "seebeck_coefficient_at_that_power_factor_microvolt_per_K": {"300 K": null, "600 K": 165, "900 K": 211}, "gap_of_these_bands_eV": 0.1}, "structure": {"cell": {"a": 3.618, "c": 25.872}, "sites": [["Cd", "3a", 0, 0, 0], ["Cd", "3a", 0, 0, 0.2219], ["Cd", "3a", 0, 0, 0.4441], ["O", "3a", 0, 0, 0.0852], ["O", "3a", 0, 0, 0.3075], ["O", "3a", 0, 0, 0.5293]], "relaxed_in": "r²SCAN", "starting_structure": "a calculated one from the Alexandria database"}, "ground_state": {"method": "r²SCAN", "program": "dft", "energy_above_hull_meV_per_atom": 84, "magnetic_order": "none"}, "notes_on_the_results": {"notes": ["The undoped crystal's own electrons and holes change the coefficient by 10 μV/K or more up to 10¹⁹ per cm³ at 300 K, up to 10²⁰ at 600 K and up to 10²⁰ at 900 K, and the second set's often at heavier doping and lower temperature too. Those values, of which some even have their sign reversed, hang on the gap, and on giving electrons and holes the same relaxation time. r²SCAN usually makes a gap too narrow. HSE06 gives these bands a gap of 1.05 eV.", "The bands have a gap of 0.10 eV, against a gap of 0.12 eV without spin–orbit coupling. A narrow gap or an overlap can change much with the method, and these results with it.", "Within 0.3 eV of their top, the valence bands have maxima at Γ (one valley), at Γ (one valley, 0.04 eV lower), at Γ (one valley, 0.11 eV lower), at the zone-boundary point k = (0, 0, 1.5) (one valley, 0.19 eV lower) and further off at other points. Here k is in the reciprocal axes of the conventional cell. Valleys with a barrier of under 15 meV between them count as one. Where two bands cross, the interpolation can make the crossing look like a valley.", "The sums count the calculated bands' states within 1.2 eV of the band edges, with BoltzTraP2's limit on the Fermi function's argument (fd._FD_XMAX) set to 60. For the second set, our script finds the mean squared velocity at each energy in bins of 0.005 meV, on up to eight randomly shifted k-meshes.", "BoltzTraP2 interpolated the bands from 235 k-points that symmetry leaves distinct, and misses further points near the edges by about 1 meV. The crystal's lattice planes lie up to 8.6 Å apart, so each k-point near a band edge was put on a line of 12 across the zone, at right angles to those planes. As a check, the sums were repeated with lines of half as many, and with a Fourier series that is smoother from one line to the next, and on a coarser mesh of the interpolated bands, each time with other random shifts. That changes the given tables of Seebeck coefficients and conductivities by 5% or less, with a coefficient's size taken as at least 86 μV/K and at most 500. Any that it changes by over 5%, or doesn't give, is null, as is an axis's coefficient wherever its conductivity is. So is any mass or power factor that rests on one, or itself changes by over 10%, or whose best doping isn't settled.", "The highest power factor is sought among the dopings of 10¹⁷ to 10²¹ per cm³ that give the coefficient the carriers' own sign, and leave the Fermi level within 0.5 eV of the gap. At 600 and 900 K it is still rising at one of those limits.", "The remaining notes are on the crystal's structure and ground state.", "The crystal lies 84 meV per atom above another structure of this formula, a measured one (COD 9006671) in space group Fm-3m."]}, "run_times": {"this_property": ["r²SCAN+SOC single point with band energies, 2 runs (6 atoms, 242 k-points): 8 s (bands at 49 k-points) and 9 s (bands at 36 k-points) on 16 vCPUs (AMD EPYC).", "r²SCAN+SOC single point with band energies, 2 runs (6 atoms, 242 k-points, bands at 3 k-points): 12 to 23 s each on 4 vCPUs.", "r²SCAN+SOC single point with band energies (6 atoms, 242 k-points, bands at 170 k-points): 96 s on 4 vCPUs (Intel Xeon).", "BoltzTraP2, band interpolation and Boltzmann transport, 4 runs (6 atoms, 16 bands): from 33 s to 1.9 min (both of those: 235 irreducible k-points) on 4 vCPUs (AMD EPYC), summing to 4.7 min.", "BoltzTraP2, band interpolation and search for valleys (6 atoms, 16 bands, 71 irreducible k-points): 21 s on 4 vCPUs (AMD EPYC).", "Together these used 34 vCPU-minutes."]}}